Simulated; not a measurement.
{"formula": "Ta2Si", "space_group": "I4/mcm", "property": "electron–phonon coupling and superconductivity", "method": {"name": "Harmonic phonons and their coupling to the electrons by linear response in PBEsol, with spin–orbit coupling, and then the isotropic Eliashberg equations, with an assumed μ* of 0.13, the conventional value (arXiv:cond-mat/9604124), which we take at the phonons' root mean square energy", "program": "dft", "known_error": "In our tests on 11 heavy superconductors it gave 0.4 to 3.4 times the measured transition temperatures, and typically 0.8 times."}, "notes": ["The mesh of phonons stands for a supercell 15 Å wide. The electrons' smearing of 0.4 eV, with which the phonons were calculated, can hide a weak charge-density wave. For the sums over the Fermi surface, the phonons and their coupling were interpolated onto a much denser mesh.", "A transition temperature of zero means that none was found down to 0.1 K.", "It's in PBEsol since the DFT code's linear response in r²SCAN doesn't take spin–orbit coupling."], "caution": "Some of these results are doubtful; see the notes after them.", "structure": {"cell": {"a": 6.169, "c": 5.048}, "sites": [["Ta", "8h", 0.1636, 0.6636, 0], ["Si", "4a", 0, 0, 0.25]], "relaxed_in": "r²SCAN", "starting_structure": "a calculated one from the Materials Project"}, "values": {"electron_phonon_coupling_lambda": 0.26, "lambda_by_the_element_that_moves": {"Ta": 0.23, "Si": 0.02}, "three_lowest_branches_share_of_lambda_percent": 36, "most_strongly_coupled_share_of_the_zone_that_gives_half_of_lambda_percent": 40, "superconducting_temperature_K": 0.0, "superconducting_temperature_at_other_mu_star_K": {"0.10": 0, "0.16": 0}, "superconducting_temperature_anisotropic_K": 0.0, "sommerfeld_coefficient_with_phonon_enhancement_mJ_per_K2_per_mol_of_formula_units": 3.0, "states_of_both_spins_at_fermi_level_per_eV_per_atom": 0.34, "plasma_energy_eV": 2.8, "root_mean_square_fermi_speed_1e6_m_per_s": 0.37, "coupling_weighted_logarithmic_mean_phonon_energy_meV": 16, "coupling_weighted_root_mean_square_phonon_energy_meV": 20, "lambda_times_mean_square_phonon_energy_meV2": 99, "phonon_energy_below_which_half_of_lambda_lies_meV": 15, "highest_phonon_energy_meV": 56}, "ground_state": {"method": "r²SCAN", "program": "dft", "energy_above_hull_meV_per_atom": 0, "magnetic_order": "none"}, "notes_on_the_results": {"notes": ["The values aren't for the structure given, but for the one to which it relaxes again in PBEsol without spin–orbit coupling, where its volume is 1.2% smaller.", "The density of states is averaged over much less than 0.1 eV, and a mean over that range differs from it.", "With an eighth of the points on the mesh for the Fermi surface, λ comes out 9% lower. That is usually mostly the coarser mesh's own error, and no error bar. The full mesh's density of states is within 3% of the converged one. The phonons' own mesh wasn't refined. The phonons were calculated directly at none of the wavevectors that would double the primitive cell, so an instability there could be missed.", "The remaining notes are on the crystal's structure and ground state.", "Spin–orbit coupling takes the ground state's density of states at the Fermi level from 0.47 to 0.37 per eV per atom."]}, "run_times": {"this_property": ["PBEsol single point, 2 runs (6 atoms): 5 s (5×5×5 k-mesh) and 8 s (10×10×10 k-mesh) on 4 vCPUs (AMD EPYC).", "PBEsol relaxation (6 atoms, 360 k-points, 6 steps): 11 s on 4 vCPUs (AMD EPYC).", "PBEsol+SOC DFPT electron–phonon coupling with its ground state, Boltzmann resistivity and Eliashberg equations (6 atoms, 6×6×6 k-mesh, 3×3×3 q-mesh, 16×16×16 fine k- and q-mesh): 2.4 h on 60 vCPUs (Intel Xeon).", "Together these used 145 vCPU-hours."]}}